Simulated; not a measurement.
{"formula": "CuAlO2", "space_group": "R-3m", "property": "point defect", "of": {"defect": "Si on Al's site"}, "method": {"name": "DD-RSH-CAM supercell at one k-point, with the atoms held where r²SCAN left them after a search in PBEsol, and corrected for its size", "program": "VASP 6.6.1, with our DFT code for the band gap and the permittivities, and pydefect 0.10.1 for the correction", "known_error": "Seventeen donors' levels were 0.19 eV from measured ones on average, but the six deeper than 0.1 eV were 0.4 off and the worst 1.7."}, "notes": ["Charges from +1 to −1 were calculated, in a supercell of 80 atoms whose images lie 9.9 Å apart. There, at one mean-value k-point, away from Γ, VASP relaxed nine defect structures with PBEsol, and then, with r²SCAN, the best at each charge that the defect held. A relaxation stops, often at its first step in the second functional, once it is predicted to gain under 4 meV more in the first or 8 meV in the second, and that gain is counted. One that runs out of steps may have up to 50 meV left. The size correction (after Kumagai and Oba) uses a static permittivity of 6.7 to 10.2 by axis.", "Only the nearest neighbours are listed, so longer bonds may be left out.", "The remaining notes are on the crystal's structure and ground state.", "r²SCAN puts Cu's and Ag's filled d levels too high, so such a compound's gap is typically 0.8 to 1.5 eV too narrow, and can close."], "caution": "Some of these results are doubtful; see the notes after them.", "values": {"host_band_gap_eV": 4.34, "stable_charges": [1, 0, -1], "transition_levels": [{"charges": "+1/0", "above_valence_band_eV": 4.22, "below_conduction_band_eV": 0.12, "kind": "shallow donor"}, {"charges": "0/-1", "above_valence_band_eV": 4.31, "below_conduction_band_eV": 0.03}]}, "structure": {"cell": {"a": 2.845, "c": 16.943}, "sites": [["Cu", "3a", 0, 0, 0], ["Al", "3b", 0, 0, 0.5], ["O", "6c", 0, 0, 0.1098]], "relaxed_in": "r²SCAN", "starting_structure": "a calculated one from the Materials Project"}, "ground_state": {"method": "r²SCAN", "program": "our DFT code", "energy_above_hull_meV_per_atom": 0, "magnetic_order": "none"}, "notes_on_the_results": {"notes": ["VASP then ran DD-RSH-CAM on four of the defect's structures and on the perfect cell, with the atoms held. Those are the states that were stable in r²SCAN or might become so, and the hybrid hasn't tested any other charge. The valence-band top is the perfect cell's highest level, moved by r²SCAN's step from its k-point to the true top, and the gap of 4.3 eV is DD-RSH-CAM's by our DFT code. DD-RSH-CAM's share of exact exchange falls from 100% at short range to 19% at long range, which is the inverse of the crystal's electronic permittivity, and is half way between at 0.3 Å. In our tests DD-RSH-CAM gives Cu₂O its measured gap, but makes those of CuCl, CuBr and CuI 0.5 to 0.8 eV too wide.", "As the Fermi level rises through the gap, the defect's charge goes from +1 to 0, then −1. (+1/0) is shallow: no deeper state of its electron was found, and a hydrogen-like model with a calculated band mass of 0.72 free-electron masses binds it by roughly 0.12 eV. (0/−1) lies 4.31 eV above the valence-band top and 0.03 eV below the conduction-band bottom.", "Counting from the valence-band top, the study from r²SCAN's energies, in HSE06's gap of 3.5 eV, has (+1/0) shallow, about 0.12 eV from the conduction-band bottom by a hydrogen-like model.", "At a charge of +1, it has 6 O at 1.81 Å, where Al had 6 O at 1.90 Å. At a charge of −1, it has 3 O at 1.68 Å, where Al had 6 O at 1.90 Å (of which 3 O are now 2.98 to 3.01 Å away), and lies 1.3 Å off the site.", "At a charge of −1, DD-RSH-CAM leaves a force of 0.9 eV/Å, net of any in the perfect cell, on an atom, so that state might gain up to some tenths of an eV by relaxing.", "At a charge of −1 the extra electrons spread widely from each of the search's usual starting structures that settled in PBEsol, whose conduction band lies too low. So four distorted starting structures were relaxed again at a k-point where that band lies 0.49 eV higher. The lowest structure that kept those electrons localised was relaxed in r²SCAN at the usual k-point, and kept them there too.", "These further numbers aren't settled. Another state at a charge of 0 isn't counted, since some of the charge is in a band. If it is counted, then by DD-RSH-CAM's own states, at +1, 0 and −1, (+1/0) lies 0.49 eV below the conduction-band bottom. The energy of so spread an electron depends on the cell. At its one k-point, the perfect crystal's lowest empty level lies 0.29 eV above the conduction-band bottom, and the electron gains up to 0.37 eV by exchange with itself.", "A shallow level's depth isn't the hybrid's own, since the model takes its mass and permittivity from the study in r²SCAN. The level (0/−1) lies so near the conduction-band bottom that the charge −1 may not be stable."]}, "run_times": {"this_property": ["Our DFT code, r²SCAN DFPT permittivity and Born charges with their ground state (4 atoms, 400 k-points, further k-points of its own for the field's response): 10 s on 4 vCPUs (Intel Xeon).", "Our DFT code, RPA@r²SCAN dielectric matrix at one q-point with its ground state (4 atoms, 16 k-points, 355 empty bands, 150 eV screening cutoff): 3 s on 4 vCPUs (AMD EPYC).", "Our DFT code, DD-RSH-CAM single point (4 atoms, 256 k-points): 6 s on 16 vCPUs (AMD EPYC).", "Our DFT code, DD-RSH-CAM's screened stand-in single point with band energies (4 atoms, 256 k-points, bands at 5 k-points): 29 s on 16 vCPUs (AMD EPYC).", "Our DFT code, r²SCAN single point (4 atoms, 256 k-points): 4 s on 4 vCPUs (Intel Xeon).", "Our DFT code, HSE06 single point with band energies (4 atoms, 256 k-points, bands at 5 k-points): 23 s on 16 vCPUs (AMD EPYC).", "Our DFT code, r²SCAN single point with band energies (4 atoms, 500 k-points, bands at 4 k-points): 5 s on 4 vCPUs (AMD EPYC).", "Our DFT code, r²SCAN DFPT Γ-point phonons, permittivity and Born charges with their ground state (4 atoms, 400 k-points, further k-points of its own for the field's response): 13 s on 4 vCPUs (AMD EPYC).", "pydefect, finite-size charge corrections, 11 runs: 2 to 3 s each on 4 vCPUs, summing to 26 s.", "Its runs, timed or not, include those on the perfect crystal, and the semilocal search for the defect's structures."]}}